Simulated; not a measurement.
{"step": "SiF* + H* → HF* + Si*", "face": "NbSi₂(10-12)", "about": "Part of a network of reactions for the thermal atomic layer deposition of NbSi2 on itself. The slab was cut from the crystal at rev-vdW-DF2's lattice (a = 4.810, c = 6.607 Å), and is 7.6 Å thick, with its lowest 52% of atoms held and Si outermost. In rev-vdW-DF2 it had the lowest surface energy, by only 1 to 3%, of 24 endings of 6 low-index faces that aren't polar, each in its smallest cell, at chemical potentials midway between those of the film's equilibria with its two neighbouring solids. In rev-vdW-DF2's tests of this slab with Cl, CO and an adatom, a finer k-mesh than the energies' moved an energy of adsorption by up to 0.006 eV (0.5%), a wider cell (where the site was the same) by 0.01 eV (1.0%), and more held layers by 0.03 eV (2.5%), where the percentages are of those energies' mean size.", "method": "Plane-wave PAW DFT in our DFT code. rev-vdW-DF2 made the structures and vibrations, from starts that learned potentials proposed, and r²SCAN+rVV10, optB88-vdW and RPBE are single points on those structures. optB88-vdW is close kin to rev-vdW-DF2, so their agreement shows little, and RPBE has no dispersion, so it binds large fragments too weakly. A star marks what is adsorbed. Each fragment is alone in its cell on a clean face, where a film that grows is crowded and rough. Energies are electronic, with no zero-point energy unless they say so. The slab is Nb27Si60, with its lowest 45 atoms held, in a cell of 1.53 nm² by 22.5 Å, with a dipole correction. Its k-mesh is 2×2 shifted for structures and 3×3 shifted for energies, which are extrapolated from a Gaussian smearing of 0.2 eV. Each energy had a search for lower electronic states. rev-vdW-DF2's also tested for a magnet, and the other methods have spin only where it found one. Wavenumbers are with the slab held still, so by the reduced mass the stretch of a bond to one of its atoms is too low, by up to about half where that atom is much the lighter. Reactants and products are each at their lowest found, and apart, from runs that aren't among those timed here. Atoms count as bonded within 1.22 times the sum of their covalent radii plus 0.1 Å, and hollows of different stacking aren't told apart.", "search": "The learned potential PET-MAD began 18 scans and 40 guesses with the bonds half made, and refined the lowest, which it also tried at 24 other places. Another learned potential climbed from 32 copies of the lowest tops. DFT tried 3 of the lowest paths, and a lower one may exist. Moves between sites and conformers are taken to be faster than the step. One calculator jumped between all these structures, which is the likely cause of any warning on its trajectory's energy.", "known_errors": ["Against 15 barriers of small molecules on Ru, Rh, Ir and NiAl, derived from measurements (three are those of functionals that match molecular beams, one of them RPBE), the mean absolute error was 0.41 eV (46% of the mean size) in rev-vdW-DF2, 0.50 (55%) in r²SCAN+rVV10, 0.35 (39%) in optB88-vdW and 0.16 (18%) in RPBE. On average rev-vdW-DF2 put the 7 from the gas 0.56 eV (77%) too low, the 5 splittings on the surface 0.29 eV (31%) too low and the 3 recombinations 0.28 eV (22%) too high. In rev-vdW-DF2, 29 differences between them of over 0.2 eV (0.87 on average) were 58% off, and 86% had the right sign. So rev-vdW-DF2 missed our pass mark (0.2 eV and 25%, with differences under 50% off and 85% right in sign). RPBE met it. Trends between faces are barely tested. No measured case had a halogen, a precursor or a large ligand, or was on Mo or a silicide.", "A random 162 steps were searched again on PET-MAD alone, about three times as hard and from another seed. In rev-vdW-DF2 its top was over 0.1 eV lower (about 14% of a typical barrier) in 24, and that much higher in 11. Only 10 of the lower ones were converged saddles that lead to the products, and those were at most 0.5 eV lower.", "As a test of the program alone, VASP made r²SCAN+rVV10 single points on the same structures for 1099 steps of smaller fragments without spin. Its barriers differed from our DFT code's by a mean 0.004 eV (0.6% of their mean size), and by at most 0.03."], "outcome": "The top is a saddle that was converged on DFT's forces, with a negative curvature along its mode. DFT relaxations from its two sides gave the structures before and after it. Those could stop at 0.05 eV/Å, so either may be a shelf and no true minimum.", "top_above_the_reactants_eV": {"rev-vdW-DF2": 2.25, "r²SCAN+rVV10": 2.44, "optB88-vdW": 2.3, "RPBE": 2.28, "range": "0.19 eV, 8% of their mean size (0.19 eV without RPBE)"}, "reaction_energy_eV": {"rev-vdW-DF2": 1.8, "r²SCAN+rVV10": 1.98, "optB88-vdW": 1.72, "RPBE": 1.6, "range": "0.38 eV, 21% of their mean size (0.26 eV without RPBE)", "signs": "agree"}, "rates": {"about": "By transition-state theory, at kT/h over the highest in free energy of the top and the two sides, with no tunnelling, diffusion or count of equivalent paths. Where two fragments meet, a constant is per site, and is to be multiplied by both coverages. The adsorbate's atoms vibrate harmonically on a rigid slab, with imaginary modes and those under 50 cm⁻¹ raised to that, which understates the entropy of what is loosely bound.", "°C": [200, 300, 400], "forward": {"rev-vdW-DF2_zero_point_change_to_the_top_eV": -0.06, "rev-vdW-DF2_prefactor_over_the_top_at_300_°C_per_s": "6.5e+12", "log10_rate_constant_per_s": {"rev-vdW-DF2": [-10.7, -6.5, -3.6], "r²SCAN+rVV10": [-12.6, -8.1, -5.0], "optB88-vdW": [-11.2, -6.9, -4.0], "RPBE": [-11.0, -6.8, -3.8], "range": [1.9, 1.6, 1.4], "range_without_RPBE": [1.9, 1.6, 1.4]}}, "backward": {"rev-vdW-DF2_zero_point_change_to_the_top_eV": -0.09, "rev-vdW-DF2_prefactor_over_the_top_at_300_°C_per_s": "2.7e+11", "log10_rate_constant_per_s": {"rev-vdW-DF2": [7.6, 8.2, 8.7], "r²SCAN+rVV10": [7.6, 8.2, 8.7], "optB88-vdW": [6.2, 7.1, 7.7], "RPBE": [5.1, 6.2, 6.9], "range": [2.5, 2.0, 1.8], "range_without_RPBE": [1.4, 1.1, 1.0]}}}, "in_rev-vdW-DF2": {"apart": {"SiF*": "Si to 2 Nb and 3 Si", "H*": "H to 1 Nb and 1 Si", "HF*": "no bond to the slab", "Si*": "Si to 1 Nb and 3 Si"}, "along_the_path": {"before": {"eV_against_the_top_on_the_structures_mesh": -2.05, "parting_F1–Si2_Å": 1.62, "forming_F1–H3_Å": 3.39, "bonded": "Si to 2 Nb and 2 Si; H to 1 Si"}, "top": {"eV_against_the_top_on_the_structures_mesh": 0.0, "parting_F1–Si2_Å": 2.0, "forming_F1–H3_Å": 1.08, "bonded": "Si to 2 Nb and 3 Si"}, "after": {"eV_against_the_top_on_the_structures_mesh": -0.14, "parting_F1–Si2_Å": 2.88, "forming_F1–H3_Å": 0.95, "bonded": "Si to 2 Nb and 3 Si"}}, "at_the_top": {"bonds_to_the_slab_Å": {"Si2–Si(s)": [2.34, 2.39, 2.78], "Si2–Nb(s)": [2.6, 2.71]}, "own_bonds_Å": {"F1–Si2": 2.0, "F1–H3": 1.08}, "bader_charge_e": -0.23, "bader_charges_e": {"F1": -0.76, "Si2": 0.04, "H3": 0.49}, "work_function_eV": {"clean": 4.98, "with_it": 4.91}, "d_band_centre_of_the_bonded_atoms_when_clean_eV": 0.6, "largest_move_of_a_slab_atom_Å": 0.19, "wavenumbers_cm-1": "370i 79 153 230 267 307 630 830 1262", "structure_Å": "F1 0.00 0.00 1.86; Si2 0.76 0.95 0.27; H3 -0.30 -0.89 1.32; Si(s) 1.33 1.39 -2.42; Nb(s) -1.12 0.32 -1.57; Nb(s) 1.88 -0.86 -1.22; Si(s) -0.40 2.87 -0.57; Si(s) 2.91 1.63 -0.37"}}, "run_times": ["a search for a fragment's poses with the learned potential PET-MAD (89 atoms): 127 s on 16 vCPUs (AMD EPYC).", "a search for a step's saddles with the learned potential PET-MAD (90 atoms): 1,253 s on 16 vCPUs (AMD EPYC).", "rev-vdW-DF2 search for a saddle and its ends in our DFT code, with the learned potential PET-MAD choosing the steps (90 atoms): 567 s on 16 vCPUs (AMD EPYC).", "rev-vdW-DF2 relaxation of a slab in our DFT code (87 atoms): 33 s on 16 vCPUs (AMD EPYC).", "rev-vdW-DF2 single point on a slab in our DFT code, with a search for lower electronic states, 3 runs (87 to 90 atoms): 16 to 177 s each on 16 vCPUs (AMD EPYC).", "r²SCAN+rVV10 single point on a slab in our DFT code, with a search for lower electronic states, 2 runs (87 to 90 atoms): 98 to 126 s each on 16 vCPUs (AMD EPYC).", "optB88-vdW single point on a slab in our DFT code, with a search for lower electronic states, 2 runs (87 to 90 atoms): 36 to 37 s each on 16 vCPUs (AMD EPYC).", "RPBE single point on a slab in our DFT code, with a search for lower electronic states, 2 runs (87 to 90 atoms): 30 to 31 s each on 16 vCPUs (AMD EPYC).", "searches for saddles and their ends with a learned potential, and not DFT (90 atoms): 26 s on one shared H100.", "rev-vdW-DF2 force constants of an adsorbate by finite differences in our DFT code (90 atoms): 198 s on 16 vCPUs (AMD EPYC)."]}